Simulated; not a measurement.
{"formula": "CaSb2O6", "space_group": "P-31m", "property": "point defect", "of": {"defect": "Tm on Ca's site"}, "method": {"name": "HSE06 supercell at one k-point, with the atoms held where r²SCAN left them after a search in PBEsol, and corrected for its size, with the 4f electrons of Tm held in the core, as many as Tm³⁺ has", "program": "VASP 6.6.1, with our DFT code for the band gap and the permittivities, and pydefect 0.10.1 for the correction", "known_error": "This sort of defect wasn't checked systematically, but donors' levels deeper than 0.1 eV were 0.3 eV from measured ones on average, and anion vacancies' 0.5 eV; any level at which the 4f shell of Tm gains or loses an electron is missing, and so is any charge that needs one."}, "notes": ["Charges from +1 to −1 were calculated, in a supercell of 72 atoms whose images lie 10.1 Å apart. There, at one mean-value k-point, away from Γ, VASP relaxed nine defect structures with PBEsol, and then, with r²SCAN, the best at each charge that the defect held. A relaxation stops, often at its first step in the second functional, once it is predicted to gain under 4 meV more in the first or 8 meV in the second, and that gain is counted. One that runs out of steps may have up to 50 meV left. The size correction (after Kumagai and Oba) uses a static permittivity of 7.1 to 9.8 by axis.", "Only the nearest neighbours are listed, so longer bonds may be left out.", "The remaining notes are on the crystal's structure and ground state.", "The gap in r²SCAN is typically 20 to 30% too narrow, by our tests."], "caution": "Some of these results are doubtful; see the notes after them.", "structure": {"cell": {"a": 5.257, "c": 5.032}, "sites": [["Ca", "1a", 0, 0, 0], ["Sb", "2d", "1/3", "2/3", 0.5], ["O", "6k", 0.3682, 0, 0.2832]], "relaxed_in": "r²SCAN", "starting_structure": "a measured one from the Crystallography Open Database"}, "values": {"host_band_gap_eV": 4.78, "stable_charges": [1, 0], "further_charges_may_be_stable": true, "transition_levels": [{"charges": "+1/0", "above_valence_band_eV": 4.71, "below_conduction_band_eV": 0.07, "kind": "shallow donor"}]}, "ground_state": {"method": "r²SCAN", "program": "our DFT code", "energy_above_hull_meV_per_atom": 0, "magnetic_order": "none"}, "notes_on_the_results": {"notes": ["VASP then ran HSE06 on two of the defect's structures and on the perfect cell, with the atoms held. Those are the states that were stable in r²SCAN or might become so, and the hybrid hasn't tested any other charge. The valence-band top is the perfect cell's highest level, moved by r²SCAN's step from its k-point to the true top, and the gap of 4.8 eV is HSE06's by our DFT code. These values leave out spin–orbit coupling, which hardly changes the ground state's gap.", "As the Fermi level rises through the gap, the defect's charge goes from +1 to 0. (+1/0) is shallow: no deeper state of its electron was found, and a hydrogen-like model with a calculated band mass of 0.41 free-electron masses binds it by roughly 0.072 eV. No negative state was found to be stable in the gap (but no starting structure put a second electron into the first one's distortion).", "Counting from the valence-band top, the study from r²SCAN's energies, in the same gap, has (+1/0) at 4.51 eV. That study's energy at a charge of 0 isn't plain r²SCAN's, whose self-interaction tends to spread a carrier. The trapped electron's energy is taken from its orbital, as calculated in the same structure without that carrier. Not all of that study's levels are settled.", "At a charge of +1, it has 6 O at 2.32 Å, where Ca had 6 O at 2.40 Å.", "The 4f electrons of Tm are held in the core, so any band edge, level or trapping that they would bring is left out. At a charge of −1 the extra electrons spread widely from each of the search's usual starting structures that settled in PBEsol, whose conduction band lies too low. So three distorted starting structures were relaxed again at a k-point where that band lies 0.74 eV higher. None gave a settled structure with those electrons localised in the gap. A DX centre isn't ruled out.", "A shallow level's depth isn't the hybrid's own, since the model takes its mass and permittivity from the study in r²SCAN. HSE06 often makes so wide a gap too narrow, by a few tenths of an eV or, in the widest, by over 2 eV, so levels may lie further from one edge or both than is given, and one just inside the true gap may be missed."]}, "run_times": {"this_property": ["Our DFT code, r²SCAN single point (9 atoms, 96 k-points): 4 s on 4 vCPUs (AMD EPYC).", "Our DFT code, HSE06 single point with band energies (9 atoms, 4×4×4 k-mesh, bands at 2 k-points): 21 s on 16 vCPUs (AMD EPYC).", "Our DFT code, r²SCAN single point with band energies (9 atoms, 150 k-points, bands at 4 k-points): 7 s on 4 vCPUs (AMD EPYC).", "Our DFT code, r²SCAN DFPT Γ-point phonons, permittivity and Born charges with their ground state (9 atoms, 96 k-points, further k-points of its own for the field's response): 13 s on 16 vCPUs (AMD EPYC).", "pydefect, finite-size charge corrections, 12 runs: 2 to 3 s each on 4 vCPUs (AMD EPYC), summing to 29 s.", "Its runs, timed or not, include those on the perfect crystal, and the semilocal search for the defect's structures."]}}